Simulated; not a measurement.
{"formula": "Sr2Cu5Ga4", "space_group": "Fmmm", "property": "Bader charges", "method": {"name": "r²SCAN, with Bader's analysis of the density", "program": "our DFT code", "known_error": "In our tests on over 100 crystals, our DFT code's and VASP's mean charges of an element differed by 0.01 e in the median, and by about 0.3 e at most, in perchlorates, where our DFT code's match a calculation with all the electrons."}, "notes": ["Sites are numbered by element in the order of the structure's list, and are given only where an element's atoms differ by 0.05 e or more.", "A Bader charge is not an oxidation state: in a salt it's usually smaller, and in an alloy it also counts how the atoms share the space.", "Our own script averages the atoms' charges, and gives any maximum of the density on a bond between two like atoms of a non-metal or metalloid to those atoms.", "Electrons between the atoms, as in an electride, count as an atom's unless the density has a maximum there."], "values": {"mean_charges_e": {"Sr": 1.36, "Cu": -0.39, "Ga": -0.2}, "charges_of_unlike_sites_e": {"Cu1": -0.28, "Cu2": -0.38, "Cu3": -0.45}, "mean_basin_volumes_Å3": {"Sr": 19.2, "Cu": 17.6, "Ga": 19.0}}, "structure": {"cell": {"a": 5.3, "b": 9.968, "c": 15.334}, "sites": [["Sr", "8i", 0, 0, 0.3562], ["Cu", "4a", 0, 0, 0], ["Cu", "8e", 0.25, 0.25, 0], ["Cu", "8f", 0.25, 0.25, 0.25], ["Ga", "16m", 0, 0.1701, 0.1244]], "relaxed_in": "r²SCAN", "starting_structure": "a calculated one from the Alexandria database"}, "ground_state": {"method": "r²SCAN", "program": "our DFT code", "energy_above_hull_meV_per_atom": 73, "magnetic_order": "none"}, "run_times": {"this_property": ["Our DFT code, r²SCAN single point with Bader charges (11 atoms, 500 k-points): 17 s on 16 vCPUs (AMD EPYC)."]}}